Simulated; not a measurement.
{"series": "the vacancy at site 63 in a stack of Si₃N₄ on the polar faces of Al₀.₂₅Ga₀.₇₅N, and in stacks of the same bonding, by the channel's share of Al", "what_changes": "the channel's share of Al", "about": "These values are gathered from the members' own records, and the series may have further members that aren't given here. A pair of members is compared in the methods that have both. The methods disagree on it if two put it in opposite orders, each by more than any stated margin, and it's otherwise too close to tell if one is within that margin. Signs are counted likewise. A percentage is null where the mean size is within the margin. Agreement between methods doesn't show that they're right.", "quantities": [{"quantity": "the level +1/0, in eV over the valence edge that each member names", "methods_and_checks": ["Plane-wave PAW DFT, with waves that fade out about a cutoff of 510 eV and end at 561, the one k-point (¼, ¼, ¼) and 0.01 eV of Gaussian smearing. The meta-GGA r²SCAN and the screened hybrid HSE06 each relaxed all the atoms, at a fixed lattice. Each cell is a periodic stack of 200 to 350 atoms or so, and a charge's images are corrected for in a model of layered dielectrics. Each charge has the lowest form that a search found near that site with the charge kept at the defect. Where a level lies outside the stack's gap, one of its charges is only metastable, and may lie several eV over a form that gives its carrier to the bands. A layer's band edges are calculated apart, in the same functional on a k-mesh, and lined up by the potential at its inner atoms. They are the bulk material's, and lack a thin layer's confinement, though a monolayer's are those of the lone sheet. A crystal's have r²SCAN's shift from spin–orbit coupling, which nothing else has, and a glass's lie in the tails of its bands. Against 10 measured levels of dangling bonds at Si and SiC under SiO₂, HSE06 was 0.58 eV off on average (28% of the gap). That failed our check, as it did no better between like cases than predicting no change. On Si its +1/0 levels were on average 0.31 eV too low (28%), and its 0/−1 levels 0.13 eV too high (12%). On SiC those of a C adatom over a second-layer C, which may not be the measured centre, were 2.01 eV too high (62%). On the hollow site, which was tried afterwards, its +1/0 level was 0.43 eV too low (13%), and its 0/−1 level 0.92 eV too high (28%). Against 46 measured levels of main-group defects in bulk crystals, placed in the middle of such stacks' channels, HSE06 gave a value for 43, and was 0.13 eV off on average (7% of the gap). That missed our marks, but beat predicting no change between like cases. Against 24 measured levels of transition metals placed likewise, HSE06 was 0.18 eV off on average (13% of the gap). That passed our check. Against 9 measured levels in insulators, which are less surely assigned, HSE06 gave a value for 7, and was 0.54 eV off on average (8% of the insulator's calculated gap), mostly too low. That missed our marks, but beat predicting no change between like cases. Against 36 measured valence offsets at insulators, HSE06 was 0.73 eV off on average (36% of their size), mostly too low. That missed our marks, but beat predicting no change between like cases. HSE06's isotropic hyperfine couplings were a median of 22% from 9 measured ones. That missed our marks, but beat predicting no change between like cases."], "members": [{"member": "0%: a vacancy of N, 6.0 Å into the GaN from interface 2, the N face, (000-1), of GaN under Si₃N₄ (at N63, which was bonded to four Ga), from the valence edge of GaN", "HSE06": 3.03, "HISS": 3.53, "TASK": 2.63, "r²SCAN": 2.38}, {"member": "25%: a vacancy of N, 5.9 Å into the Al₀.₂₅Ga₀.₇₅N from interface 2, the N face, (000-1), of Al₀.₂₅Ga₀.₇₅N under Si₃N₄ (at N63, which was bonded to two Al and two Ga), from the valence edge of Al₀.₂₅Ga₀.₇₅N", "note": "In charge −1 the atoms ended in different forms in HSE06 and r²SCAN, so part of their difference is one of structure.", "HSE06": 3.38, "HISS": 3.92, "TASK": 2.98, "r²SCAN": 2.73}], "agreement": {"margin": 0.05, "HISS against HSE06": {"on_each_member's_sign": {"agree": 2, "disagree": 0}, "on_each_pair's_order": {"agree": 1, "disagree": 0}, "mean_difference": 0.52, "mean_absolute_difference_as_percent_of_the_mean_size": 16.2, "mean_absolute_difference_in_changes_between_members_as_percent_of_their_mean_size": 11.4}, "TASK against HSE06": {"on_each_member's_sign": {"agree": 2, "disagree": 0}, "on_each_pair's_order": {"agree": 1, "disagree": 0}, "mean_difference": -0.4, "mean_absolute_difference_as_percent_of_the_mean_size": 12.5, "mean_absolute_difference_in_changes_between_members_as_percent_of_their_mean_size": 0.0}, "r²SCAN against HSE06": {"on_each_member's_sign": {"agree": 2, "disagree": 0}, "on_each_pair's_order": {"agree": 1, "disagree": 0}, "mean_difference": -0.65, "mean_absolute_difference_as_percent_of_the_mean_size": 20.3, "mean_absolute_difference_in_changes_between_members_as_percent_of_their_mean_size": 0.0}}}, {"quantity": "the level 0/−1, in eV over the valence edge that each member names", "methods_and_checks": ["Plane-wave PAW DFT, with waves that fade out about a cutoff of 510 eV and end at 561, the one k-point (¼, ¼, ¼) and 0.01 eV of Gaussian smearing. The meta-GGA r²SCAN and the screened hybrid HSE06 each relaxed all the atoms, at a fixed lattice. Each cell is a periodic stack of 200 to 350 atoms or so, and a charge's images are corrected for in a model of layered dielectrics. Each charge has the lowest form that a search found near that site with the charge kept at the defect. Where a level lies outside the stack's gap, one of its charges is only metastable, and may lie several eV over a form that gives its carrier to the bands. A layer's band edges are calculated apart, in the same functional on a k-mesh, and lined up by the potential at its inner atoms. They are the bulk material's, and lack a thin layer's confinement, though a monolayer's are those of the lone sheet. A crystal's have r²SCAN's shift from spin–orbit coupling, which nothing else has, and a glass's lie in the tails of its bands. Against 10 measured levels of dangling bonds at Si and SiC under SiO₂, HSE06 was 0.58 eV off on average (28% of the gap). That failed our check, as it did no better between like cases than predicting no change. On Si its +1/0 levels were on average 0.31 eV too low (28%), and its 0/−1 levels 0.13 eV too high (12%). On SiC those of a C adatom over a second-layer C, which may not be the measured centre, were 2.01 eV too high (62%). On the hollow site, which was tried afterwards, its +1/0 level was 0.43 eV too low (13%), and its 0/−1 level 0.92 eV too high (28%). Against 46 measured levels of main-group defects in bulk crystals, placed in the middle of such stacks' channels, HSE06 gave a value for 43, and was 0.13 eV off on average (7% of the gap). That missed our marks, but beat predicting no change between like cases. Against 24 measured levels of transition metals placed likewise, HSE06 was 0.18 eV off on average (13% of the gap). That passed our check. Against 9 measured levels in insulators, which are less surely assigned, HSE06 gave a value for 7, and was 0.54 eV off on average (8% of the insulator's calculated gap), mostly too low. That missed our marks, but beat predicting no change between like cases. Against 36 measured valence offsets at insulators, HSE06 was 0.73 eV off on average (36% of their size), mostly too low. That missed our marks, but beat predicting no change between like cases. HSE06's isotropic hyperfine couplings were a median of 22% from 9 measured ones. That missed our marks, but beat predicting no change between like cases."], "members": [{"member": "0%: a vacancy of N, 6.0 Å into the GaN from interface 2, the N face, (000-1), of GaN under Si₃N₄ (at N63, which was bonded to four Ga), from the valence edge of GaN", "HSE06": 3.11, "HISS": 3.62, "TASK": 2.63, "r²SCAN": 2.53}, {"member": "25%: a vacancy of N, 5.9 Å into the Al₀.₂₅Ga₀.₇₅N from interface 2, the N face, (000-1), of Al₀.₂₅Ga₀.₇₅N under Si₃N₄ (at N63, which was bonded to two Al and two Ga), from the valence edge of Al₀.₂₅Ga₀.₇₅N", "note": "In charge −1 the atoms ended in different forms in HSE06 and r²SCAN, so part of their difference is one of structure.", "HSE06": 3.58, "HISS": 4.01, "TASK": 3.37, "r²SCAN": 3.06}], "agreement": {"margin": 0.05, "HISS against HSE06": {"on_each_member's_sign": {"agree": 2, "disagree": 0}, "on_each_pair's_order": {"agree": 1, "disagree": 0}, "mean_difference": 0.47, "mean_absolute_difference_as_percent_of_the_mean_size": 14.1, "mean_absolute_difference_in_changes_between_members_as_percent_of_their_mean_size": 17.0}, "TASK against HSE06": {"on_each_member's_sign": {"agree": 2, "disagree": 0}, "on_each_pair's_order": {"agree": 1, "disagree": 0}, "mean_difference": -0.345, "mean_absolute_difference_as_percent_of_the_mean_size": 10.3, "mean_absolute_difference_in_changes_between_members_as_percent_of_their_mean_size": 57.4}, "r²SCAN against HSE06": {"on_each_member's_sign": {"agree": 2, "disagree": 0}, "on_each_pair's_order": {"agree": 1, "disagree": 0}, "mean_difference": -0.55, "mean_absolute_difference_as_percent_of_the_mean_size": 16.4, "mean_absolute_difference_in_changes_between_members_as_percent_of_their_mean_size": 12.8}}}, {"quantity": "the formation energy of charge +1, in eV, with atoms exchanged with their elements and the Fermi level at the valence edge that each member names", "methods_and_checks": ["Plane-wave PAW DFT, with waves that fade out about a cutoff of 510 eV and end at 561, the one k-point (¼, ¼, ¼) and 0.01 eV of Gaussian smearing. The meta-GGA r²SCAN and the screened hybrid HSE06 each relaxed all the atoms, at a fixed lattice. Each cell is a periodic stack of 200 to 350 atoms or so, and a charge's images are corrected for in a model of layered dielectrics. Each charge has the lowest form that a search found near that site with the charge kept at the defect. Where a level lies outside the stack's gap, one of its charges is only metastable, and may lie several eV over a form that gives its carrier to the bands. A layer's band edges are calculated apart, in the same functional on a k-mesh, and lined up by the potential at its inner atoms. They are the bulk material's, and lack a thin layer's confinement, though a monolayer's are those of the lone sheet. A crystal's have r²SCAN's shift from spin–orbit coupling, which nothing else has, and a glass's lie in the tails of its bands. Against 10 measured levels of dangling bonds at Si and SiC under SiO₂, HSE06 was 0.58 eV off on average (28% of the gap). That failed our check, as it did no better between like cases than predicting no change. On Si its +1/0 levels were on average 0.31 eV too low (28%), and its 0/−1 levels 0.13 eV too high (12%). On SiC those of a C adatom over a second-layer C, which may not be the measured centre, were 2.01 eV too high (62%). On the hollow site, which was tried afterwards, its +1/0 level was 0.43 eV too low (13%), and its 0/−1 level 0.92 eV too high (28%). Against 46 measured levels of main-group defects in bulk crystals, placed in the middle of such stacks' channels, HSE06 gave a value for 43, and was 0.13 eV off on average (7% of the gap). That missed our marks, but beat predicting no change between like cases. Against 24 measured levels of transition metals placed likewise, HSE06 was 0.18 eV off on average (13% of the gap). That passed our check. Against 9 measured levels in insulators, which are less surely assigned, HSE06 gave a value for 7, and was 0.54 eV off on average (8% of the insulator's calculated gap), mostly too low. That missed our marks, but beat predicting no change between like cases. Against 36 measured valence offsets at insulators, HSE06 was 0.73 eV off on average (36% of their size), mostly too low. That missed our marks, but beat predicting no change between like cases. HSE06's isotropic hyperfine couplings were a median of 22% from 9 measured ones. That missed our marks, but beat predicting no change between like cases."], "members": [{"member": "0%: a vacancy of N, 6.0 Å into the GaN from interface 2, the N face, (000-1), of GaN under Si₃N₄ (at N63, which was bonded to four Ga), from the valence edge of GaN", "HSE06": 1.14, "HISS": 1.15, "r²SCAN": 1.89}, {"member": "25%: a vacancy of N, 5.9 Å into the Al₀.₂₅Ga₀.₇₅N from interface 2, the N face, (000-1), of Al₀.₂₅Ga₀.₇₅N under Si₃N₄ (at N63, which was bonded to two Al and two Ga), from the valence edge of Al₀.₂₅Ga₀.₇₅N", "note": "In charge −1 the atoms ended in different forms in HSE06 and r²SCAN, so part of their difference is one of structure.", "HSE06": 1.62, "HISS": 1.57, "r²SCAN": 2.42}], "agreement": {"margin": 0.05, "all methods": {"on_each_member's_sign": {"agree": 2, "disagree": 0}, "on_each_pair's_order": {"agree": 1, "disagree": 0}}, "HISS against HSE06": {"on_each_member's_sign": {"agree": 2, "disagree": 0}, "on_each_pair's_order": {"agree": 1, "disagree": 0}, "mean_difference": -0.02, "mean_absolute_difference_as_percent_of_the_mean_size": 2.2, "mean_absolute_difference_in_changes_between_members_as_percent_of_their_mean_size": 12.5}, "r²SCAN against HSE06": {"on_each_member's_sign": {"agree": 2, "disagree": 0}, "on_each_pair's_order": {"agree": 1, "disagree": 0}, "mean_difference": 0.775, "mean_absolute_difference_as_percent_of_the_mean_size": 56.2, "mean_absolute_difference_in_changes_between_members_as_percent_of_their_mean_size": 10.4}}}, {"quantity": "the formation energy of charge 0, in eV, with atoms exchanged with their elements", "methods_and_checks": ["Plane-wave PAW DFT, with waves that fade out about a cutoff of 510 eV and end at 561, the one k-point (¼, ¼, ¼) and 0.01 eV of Gaussian smearing. The meta-GGA r²SCAN and the screened hybrid HSE06 each relaxed all the atoms, at a fixed lattice. Each cell is a periodic stack of 200 to 350 atoms or so, and a charge's images are corrected for in a model of layered dielectrics. Each charge has the lowest form that a search found near that site with the charge kept at the defect. Where a level lies outside the stack's gap, one of its charges is only metastable, and may lie several eV over a form that gives its carrier to the bands. A layer's band edges are calculated apart, in the same functional on a k-mesh, and lined up by the potential at its inner atoms. They are the bulk material's, and lack a thin layer's confinement, though a monolayer's are those of the lone sheet. A crystal's have r²SCAN's shift from spin–orbit coupling, which nothing else has, and a glass's lie in the tails of its bands. Against 10 measured levels of dangling bonds at Si and SiC under SiO₂, HSE06 was 0.58 eV off on average (28% of the gap). That failed our check, as it did no better between like cases than predicting no change. On Si its +1/0 levels were on average 0.31 eV too low (28%), and its 0/−1 levels 0.13 eV too high (12%). On SiC those of a C adatom over a second-layer C, which may not be the measured centre, were 2.01 eV too high (62%). On the hollow site, which was tried afterwards, its +1/0 level was 0.43 eV too low (13%), and its 0/−1 level 0.92 eV too high (28%). Against 46 measured levels of main-group defects in bulk crystals, placed in the middle of such stacks' channels, HSE06 gave a value for 43, and was 0.13 eV off on average (7% of the gap). That missed our marks, but beat predicting no change between like cases. Against 24 measured levels of transition metals placed likewise, HSE06 was 0.18 eV off on average (13% of the gap). That passed our check. Against 9 measured levels in insulators, which are less surely assigned, HSE06 gave a value for 7, and was 0.54 eV off on average (8% of the insulator's calculated gap), mostly too low. That missed our marks, but beat predicting no change between like cases. Against 36 measured valence offsets at insulators, HSE06 was 0.73 eV off on average (36% of their size), mostly too low. That missed our marks, but beat predicting no change between like cases. HSE06's isotropic hyperfine couplings were a median of 22% from 9 measured ones. That missed our marks, but beat predicting no change between like cases."], "members": [{"member": "0%: a vacancy of N, 6.0 Å into the GaN from interface 2, the N face, (000-1), of GaN under Si₃N₄ (at N63, which was bonded to four Ga), from the valence edge of GaN", "HSE06": 4.17, "HISS": 4.68, "r²SCAN": 4.26}, {"member": "25%: a vacancy of N, 5.9 Å into the Al₀.₂₅Ga₀.₇₅N from interface 2, the N face, (000-1), of Al₀.₂₅Ga₀.₇₅N under Si₃N₄ (at N63, which was bonded to two Al and two Ga), from the valence edge of Al₀.₂₅Ga₀.₇₅N", "note": "In charge −1 the atoms ended in different forms in HSE06 and r²SCAN, so part of their difference is one of structure.", "HSE06": 5.0, "HISS": 5.49, "r²SCAN": 5.15}], "agreement": {"margin": 0.05, "all methods": {"on_each_member's_sign": {"agree": 2, "disagree": 0}, "on_each_pair's_order": {"agree": 1, "disagree": 0}}, "HISS against HSE06": {"on_each_member's_sign": {"agree": 2, "disagree": 0}, "on_each_pair's_order": {"agree": 1, "disagree": 0}, "mean_difference": 0.5, "mean_absolute_difference_as_percent_of_the_mean_size": 10.9, "mean_absolute_difference_in_changes_between_members_as_percent_of_their_mean_size": 2.4}, "r²SCAN against HSE06": {"on_each_member's_sign": {"agree": 2, "disagree": 0}, "on_each_pair's_order": {"agree": 1, "disagree": 0}, "mean_difference": 0.12, "mean_absolute_difference_as_percent_of_the_mean_size": 2.6, "mean_absolute_difference_in_changes_between_members_as_percent_of_their_mean_size": 7.2}}}, {"quantity": "the formation energy of charge −1, in eV, with atoms exchanged with their elements and the Fermi level at the valence edge that each member names", "methods_and_checks": ["Plane-wave PAW DFT, with waves that fade out about a cutoff of 510 eV and end at 561, the one k-point (¼, ¼, ¼) and 0.01 eV of Gaussian smearing. The meta-GGA r²SCAN and the screened hybrid HSE06 each relaxed all the atoms, at a fixed lattice. Each cell is a periodic stack of 200 to 350 atoms or so, and a charge's images are corrected for in a model of layered dielectrics. Each charge has the lowest form that a search found near that site with the charge kept at the defect. Where a level lies outside the stack's gap, one of its charges is only metastable, and may lie several eV over a form that gives its carrier to the bands. A layer's band edges are calculated apart, in the same functional on a k-mesh, and lined up by the potential at its inner atoms. They are the bulk material's, and lack a thin layer's confinement, though a monolayer's are those of the lone sheet. A crystal's have r²SCAN's shift from spin–orbit coupling, which nothing else has, and a glass's lie in the tails of its bands. Against 10 measured levels of dangling bonds at Si and SiC under SiO₂, HSE06 was 0.58 eV off on average (28% of the gap). That failed our check, as it did no better between like cases than predicting no change. On Si its +1/0 levels were on average 0.31 eV too low (28%), and its 0/−1 levels 0.13 eV too high (12%). On SiC those of a C adatom over a second-layer C, which may not be the measured centre, were 2.01 eV too high (62%). On the hollow site, which was tried afterwards, its +1/0 level was 0.43 eV too low (13%), and its 0/−1 level 0.92 eV too high (28%). Against 46 measured levels of main-group defects in bulk crystals, placed in the middle of such stacks' channels, HSE06 gave a value for 43, and was 0.13 eV off on average (7% of the gap). That missed our marks, but beat predicting no change between like cases. Against 24 measured levels of transition metals placed likewise, HSE06 was 0.18 eV off on average (13% of the gap). That passed our check. Against 9 measured levels in insulators, which are less surely assigned, HSE06 gave a value for 7, and was 0.54 eV off on average (8% of the insulator's calculated gap), mostly too low. That missed our marks, but beat predicting no change between like cases. Against 36 measured valence offsets at insulators, HSE06 was 0.73 eV off on average (36% of their size), mostly too low. That missed our marks, but beat predicting no change between like cases. HSE06's isotropic hyperfine couplings were a median of 22% from 9 measured ones. That missed our marks, but beat predicting no change between like cases."], "members": [{"member": "0%: a vacancy of N, 6.0 Å into the GaN from interface 2, the N face, (000-1), of GaN under Si₃N₄ (at N63, which was bonded to four Ga), from the valence edge of GaN", "HSE06": 7.28, "HISS": 8.3, "r²SCAN": 6.8}, {"member": "25%: a vacancy of N, 5.9 Å into the Al₀.₂₅Ga₀.₇₅N from interface 2, the N face, (000-1), of Al₀.₂₅Ga₀.₇₅N under Si₃N₄ (at N63, which was bonded to two Al and two Ga), from the valence edge of Al₀.₂₅Ga₀.₇₅N", "note": "In charge −1 the atoms ended in different forms in HSE06 and r²SCAN, so part of their difference is one of structure.", "HSE06": 8.58, "HISS": 9.51, "r²SCAN": 8.21}], "agreement": {"margin": 0.05, "all methods": {"on_each_member's_sign": {"agree": 2, "disagree": 0}, "on_each_pair's_order": {"agree": 1, "disagree": 0}}, "HISS against HSE06": {"on_each_member's_sign": {"agree": 2, "disagree": 0}, "on_each_pair's_order": {"agree": 1, "disagree": 0}, "mean_difference": 0.975, "mean_absolute_difference_as_percent_of_the_mean_size": 12.3, "mean_absolute_difference_in_changes_between_members_as_percent_of_their_mean_size": 6.9}, "r²SCAN against HSE06": {"on_each_member's_sign": {"agree": 2, "disagree": 0}, "on_each_pair's_order": {"agree": 1, "disagree": 0}, "mean_difference": -0.425, "mean_absolute_difference_as_percent_of_the_mean_size": 5.4, "mean_absolute_difference_in_changes_between_members_as_percent_of_their_mean_size": 8.5}}}]}